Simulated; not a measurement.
{"formula": "Mo2IrB2", "space_group": "Pnnm", "property": "Bader charges", "method": {"name": "r²SCAN, with Bader's analysis of the density", "program": "our DFT code", "known_error": "In our tests on over 100 crystals, our DFT code's and VASP's mean charges of an element differed by 0.01 e in the median, and by about 0.3 e at most, in perchlorates, where our DFT code's match a calculation with all the electrons."}, "notes": ["Sites are numbered by element in the order of the structure's list, and are given only where an element's atoms differ by 0.05 e or more.", "A Bader charge is not an oxidation state: in a salt it's usually smaller, and in an alloy it also counts how the atoms share the space.", "Our own script averages the atoms' charges, and gives any maximum of the density on a bond between two like atoms of a non-metal or metalloid to those atoms.", "Electrons between the atoms, as in an electride, count as an atom's unless the density has a maximum there.", "The values leave out spin–orbit coupling."], "structure": {"cell": {"a": 7.352, "b": 9.397, "c": 3.239}, "sites": [["Mo", "4g", 0.0717, 0.1381, 0], ["Mo", "4g", 0.3108, 0.8686, 0], ["Ir", "4g", 0.1214, 0.6107, 0], ["B", "4g", 0.376, 0.2619, 0], ["B", "4g", 0.3829, 0.4598, 0]], "relaxed_in": "r²SCAN", "starting_structure": "a measured one from the Crystallography Open Database"}, "values": {"mean_charges_e": {"Mo": 0.94, "Ir": -0.83, "B": -0.52}, "charges_of_unlike_sites_e": {"B1": -0.39, "B2": -0.65}, "mean_basin_volumes_Å3": {"Mo": 12.1, "Ir": 16.6, "B": 7.5}}, "ground_state": {"method": "r²SCAN", "program": "our DFT code", "energy_above_hull_meV_per_atom": 43, "magnetic_order": "none"}, "run_times": {"this_property": ["Our DFT code, r²SCAN single point with Bader charges (20 atoms, 400 k-points): 22 s on 16 vCPUs (AMD EPYC)."]}}